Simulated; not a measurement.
{"formula": "Cu2CdSnSe4", "space_group": "I-42m", "property": "point defect", "of": {"defect": "Al on Sn's site"}, "method": {"name": "HSE06 supercell at one k-point, with the atoms held where r²SCAN left them after a search in PBEsol, and corrected for its size", "program": "VASP 6.6.1, with our DFT code for the band gap and the permittivities, and pydefect 0.10.1 for the correction", "known_error": "Only two deep acceptors' levels were checked, which were 0.06 and 0.13 eV deeper than measured; those tests had no host whose gap r²SCAN closes."}, "notes": ["A shallow level's depth isn't the hybrid's own, since the model takes its mass and permittivity from the study in r²SCAN.", "The values leave out spin–orbit coupling.", "The remaining notes are on the crystal's structure and ground state.", "r²SCAN puts Cu's and Ag's filled d levels too high, so such a compound's gap is typically 0.6 to 1.1 eV too narrow, and can close."], "caution": "Some of these results are doubtful; see the notes after them.", "structure": {"cell": {"a": 5.853, "c": 11.467}, "sites": [["Cu", "4d", 0, 0.5, 0.25], ["Cd", "2a", 0, 0, 0], ["Sn", "2b", 0, 0, 0.5], ["Se", "8i", 0.2441, 0.2441, 0.3595]], "relaxed_in": "r²SCAN", "starting_structure": "a measured one from the Crystallography Open Database"}, "values": {"host_band_gap_eV": 0.61, "stable_charges": [0, -1], "transition_levels": [{"charges": "0/-1", "above_valence_band_eV": 0.04, "below_conduction_band_eV": 0.57, "kind": "shallow acceptor"}]}, "ground_state": {"method": "r²SCAN", "program": "our DFT code", "energy_above_hull_meV_per_atom": 7, "magnetic_order": "none"}, "notes_on_the_results": {"notes": ["Charges from +1 to −1 were calculated, in a supercell of 48 atoms whose images lie 10.9 Å apart. There, at one mean-value k-point, away from Γ, VASP relaxed six defect structures with PBEsol, and then, with r²SCAN, the best at each charge that the defect held. A relaxation stops, often at its first step in the second functional, once it is predicted to gain under 4 meV more in the first or 8 meV in the second, and that gain is counted. One that runs out of steps may have up to 50 meV left. The size correction (after Kumagai and Oba) uses a static permittivity of 17.0 to 19.5 by axis, from our DFT code's perturbation theory with r²SCAN. That functional gives this crystal next to no gap, so the permittivity is a rough one, from a coarse k-mesh that avoids the points of high symmetry.", "VASP then ran HSE06 on two of the defect's structures and on the perfect cell, with the atoms held. Those are the states that were stable in r²SCAN or might become so, and the hybrid hasn't tested any other charge. The valence-band top is the perfect cell's highest level, moved by r²SCAN's step from its k-point to the true top, and the gap of 0.6 eV is HSE06's by our DFT code.", "As the Fermi level rises through the gap, the defect's charge goes from 0 to −1. (0/−1) is shallow: no deeper state of its hole was found, and a hydrogen-like model with a calculated band mass of 0.83 free-electron masses binds it by roughly 0.036 eV. No positive state was found to be stable in the gap.", "Counting from the valence-band top, the study from r²SCAN's energies, in the same gap, has (0/−1) shallow, about 0.036 eV from the valence-band top by a hydrogen-like model.", "At a charge of −1, it has 4 Se at 2.41 Å, where Sn had 4 Se at 2.58 Å.", "In HSE06 some of the charge is in a band at a charge of 0, so that state is left out.", "These further numbers aren't settled. A state at a charge of 0 isn't counted, since some of the charge is in a band. If it is counted, then by HSE06's own states, at 0 and −1, (0/−1) lies 0.16 eV above the valence-band top. The energy of so spread a hole depends on the cell. At its one k-point, the perfect crystal's highest filled level lies 0.10 eV below the valence-band top, and the hole gains up to 0.11 eV by exchange with itself.", "With so narrow a gap in r²SCAN the bands are far from parabolic, so the band mass is rough, and so is a shallow level's depth. Only the nearest neighbours are listed, so longer bonds may be left out.", "In r²SCAN the crystal's bands meet or nearly do, so its step to the valence-band top is rough."]}, "run_times": {"this_property": ["Our DFT code, r²SCAN single point (8 atoms, 75 k-points): 9 s on 4 vCPUs (AMD EPYC).", "Our DFT code, HSE06 single point with band energies, 2 runs (8 atoms, 75 k-points): 44 s (bands at 2 k-points) and 60 s (bands at 3 k-points) on 16 vCPUs (AMD EPYC).", "Our DFT code, HSE06 single point (8 atoms, 75 k-points): 31 s on 16 vCPUs (AMD EPYC).", "Our DFT code, r²SCAN single point with band energies (8 atoms, 5×5×5 k-mesh, bands at 4 k-points): 32 s on 4 vCPUs (Intel Xeon).", "Our DFT code, r²SCAN DFPT permittivity and Born charges with their ground state (8 atoms, 75 k-points): 49 min on 4 vCPUs (Intel Xeon).", "Our DFT code, r²SCAN DFPT Γ-point phonons with their ground state (8 atoms, 75 k-points): 12 min on 16 vCPUs (AMD EPYC).", "pydefect, finite-size charge corrections, 6 runs: 2 s each on 4 vCPUs, summing to 12 s.", "Its runs, timed or not, include those on the perfect crystal, and the semilocal search for the defect's structures."]}}